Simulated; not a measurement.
{"reaction": "PdCl2(tmeda) → PdCl(tmeda) + Cl", "what": "Loss of Cl from dichloro(tetramethylethylenediamine)palladium as a radical, in the gas", "ligands": {"tmeda": "tetramethylethylenediamine"}, "about": "Each species is calculated as one uncharged molecule in vacuum, in its lowest form found, whatever its form in a real solid, liquid or vapour. Molecules are chosen to fill series, and some have never been made.", "series": ["Loss of Cl from MCl2(tmeda) as a radical, in the gas"], "method": {"program": "The DFT code, in Gaussian basis sets, with all electrons and scalar relativity (X2C).", "structures": "Shapes, conformers and spins were searched with the learned potential OrbMol-v2. The lowest few of each spin were then relaxed in PBE0-D3(BJ), which also gave the harmonic vibrations. That used x2c-TZVPPall on C and H, and the energies' basis on other atoms.", "energies": "Single points on those structures, each with a search for lower electronic states, in x2c-TZVPPall (quadruple zeta from K on) with added diffuse functions, and with no counterpoise correction. Open shells are unrestricted, and so is a singlet where that lowers it. Each species has the spin that is lowest in ωB97M-V, which is the main method. ωB97M(2) is a double hybrid. Its second-order term can fail badly for a partly filled d shell, above all in the first row.", "CCSD(T)": "On restricted Hartree–Fock orbitals, in x2c-TZVPPall, plus MP2's change on going to x2c-QZVPPall with added diffuse functions. Hf to Hg instead have cc-pwCVTZ-PP and cc-pwCVQZ-PP, with core potentials. The valence is correlated, with any shells just under it, and the rest is frozen. It isn't extrapolated to a complete basis.", "thermal_terms": "An ideal gas at 1 bar, of rigid rotors with PBE0-D3(BJ)'s unscaled harmonic vibrations. The entropy of modes under about 100 cm⁻¹ is damped by Grimme's formula. Only one conformer counts, so entropies and free energies of floppy molecules are rough. All the methods share these terms, and the spin–orbit shift.", "charges_and_bond_orders": "Intrinsic charges and spin populations come from the DFT code's own form of intrinsic atomic orbitals, and bond orders are Wiberg–Mayer indices in similar orbitals.", "spin_orbit_coupling": "Its shift is that of self-consistent two-component PBE0, in a triple-zeta basis with spin–orbit core potentials on heavy atoms. A light degenerate radical has its first-order lowering instead, and a free F, Cl or Br atom has its hydride's shift plus that lowering (an atom's from the DFT code's built-in PBE atom)."}, "check_against_measurements": "This reaction counts as unchecked, as the check had too few cases like it. On 30 measured transition metals' bond enthalpies (nearly all to F, Cl or methyl, and none of them to Zr or Hf), ωB97M-V is off by a mean of 18 kJ/mol (4.8%), and passes the marks that were set beforehand.", "check_of_the_search": "Of 139 random reactions that were searched again, with 2.5 times the effort and other random starts, 0 of 263 species and 2 of 32 saddles came out over 4 kJ/mol lower. The largest fall in a barrier was 41 kJ/mol (13%). The reaction enthalpies moved by a mean of 0.1 kJ/mol (0.04%). That leaves out 1 whose repeat hadn't ended.", "products_less_reactants": {"enthalpy_at_298_K_kJ_per_mol": {"ωB97M-V": 322.4, "PBE0-D3(BJ)": 328.1, "r²SCAN-D4": 348.3, "ωB97M(2)": 338.9, "CCSD(T)": 333.0}, "agreement": "The 5 values agree on its sign. They span 26 kJ/mol, or 8% of ωB97M-V's.", "its_parts_kJ_per_mol": {"ωB97M-V electronic energy": 331.4, "spin–orbit shift": -3.9, "PBE0-D3(BJ) zero-point energy": -9.1, "heating to 298 K": 4.0}, "PBE0-D3(BJ)_entropy_at_298_K_J_per_mol_K": 163, "ωB97M-V_Gibbs_energy_at_1_bar_kJ_per_mol": {"298 K": 274, "500 K": 241, "700 K": 209}, "D3(BJ)_dispersion's_part_of_PBE0's_value_kJ_per_mol": 13.0}, "the_broken_bond_in_PBE0-D3(BJ)": {"ligand": "Cl", "distances_Å": {"Pd–Cl": 2.268}, "bond_order": 0.55, "relaxed_force_constant_N_per_m": 186, "ligand's_intrinsic_charge_e": -0.53, "ligand's_Bader_charge_e": -0.54, "electronic_energy_to_part_the_unrelaxed_fragments_kJ_per_mol": 356, "their_relaxation_afterwards_kJ_per_mol": {"the rest": -18, "the ligand": 0}}, "ceilings_on_the_rate": {"method": "A rough ceiling, as no path was searched: the equilibrium constant, times the rate at which the two products would rejoin if every collision of hard spheres 5 Å across did so, and at most kT/h. A barrier to rejoining, a change of spin or the need to line up makes the real rate lower, perhaps by powers of ten. It's the forward rate alone, in the high-pressure limit, so a small molecule at a reactor's pressure can be far slower, and a surface far faster. The rates aren't checked against measurements, and an error of 10 kJ/mol changes one 8-fold at 300 °C. The methods share their entropies, whose error can be tenfold too, and isn't in the spread.", "200 °C": {"log10_of_the_rate_per_s": {"ωB97M-V": -17.3, "PBE0-D3(BJ)": -17.9, "r²SCAN-D4": -20.1, "ωB97M(2)": -19.1, "CCSD(T)": -18.4}, "spread_across_methods_in_powers_of_ten": 2.9, "in_ωB97M-V": {"set_by": "the products' parting", "ΔH_kJ_per_mol": 323, "log10_of_the_prefactor_of_exp(−ΔH/RT)_per_s": 18.3}}, "300 °C": {"log10_of_the_rate_per_s": {"ωB97M-V": -11.1, "PBE0-D3(BJ)": -11.6, "r²SCAN-D4": -13.5, "ωB97M(2)": -12.6, "CCSD(T)": -12.1}, "spread_across_methods_in_powers_of_ten": 2.4, "in_ωB97M-V": {"set_by": "the products' parting", "ΔH_kJ_per_mol": 323, "log10_of_the_prefactor_of_exp(−ΔH/RT)_per_s": 18.3}}, "400 °C": {"log10_of_the_rate_per_s": {"ωB97M-V": -6.8, "PBE0-D3(BJ)": -7.2, "r²SCAN-D4": -8.8, "ωB97M(2)": -8.1, "CCSD(T)": -7.6}, "spread_across_methods_in_powers_of_ten": 2.0, "in_ωB97M-V": {"set_by": "the products' parting", "ΔH_kJ_per_mol": 323, "log10_of_the_prefactor_of_exp(−ΔH/RT)_per_s": 18.2}}}, "species": [{"species": "PdCl2(tmeda)", "name": "dichloro(tetramethylethylenediamine)palladium", "formula": "C6H16Cl2N2Pd", "spin": "singlet", "spins_tried": ["singlet", "triplet"], "starts_relaxed": {"by the learned potential": 46, "by DFT, until clearly higher": 2}, "in_PBE0-D3(BJ)": {"bonds_to_the_centre": [{"ligand": "Cl", "count": 2, "distances_Å": {"Pd–Cl": 2.268}, "bond_order": 0.55, "relaxed_force_constant_N_per_m": 186, "ligand's_intrinsic_charge_e": -0.53}, {"ligand": "tmeda", "count": 1, "binds": "by 2 of its 2 possible donor atoms", "distances_Å": {"Pd–N": [2.107, 2.108]}, "sum_of_those_bonds'_orders": 0.65, "ligand's_intrinsic_charge_e": 0.45}], "angles_degrees": {"Cl–Pd–Cl": [92], "Cl–Pd–N": [91, 176], "N–Pd–N": [85]}, "centre's_charge_e": {"intrinsic": 0.6, "Bader": 0.67}, "dipole_moment_D": 11.19, "highest_filled_level_eV": -6.46, "orbital_gap_eV": 4.81, "zero_point_energy_kJ_per_mol": 606.0, "entropy_at_298_K_J_per_mol_K": 484, "strongest_harmonic_infrared_bands_[cm⁻¹,km/mol]": [[356, 56], [837, 44], [1493, 38], [3018, 190], [3038, 96]], "atoms_Å": "Pd 0.000 0.000 0.000; Cl 1.652 0.737 1.369; Cl -1.254 1.856 0.357; C 2.198 -1.523 -1.193; N 1.033 -1.804 -0.344; C 1.492 -2.457 0.889; C 0.062 -2.677 -1.026; C -0.760 -1.893 -2.015; N -1.424 -0.754 -1.358; C -1.833 0.223 -2.376; C -2.611 -1.179 -0.606; H 2.738 -2.451 -1.416; H 2.846 -0.831 -0.660; H 1.885 -1.054 -2.124; H 2.187 -1.794 1.397; H 0.640 -2.633 1.543; H 1.977 -3.411 0.648; H -0.582 -3.110 -0.260; H 0.577 -3.507 -1.525; H -1.500 -2.541 -2.500; H -0.120 -1.490 -2.801; H -0.955 0.575 -2.914; H -2.298 1.071 -1.879; H -2.535 -0.242 -3.079; H -2.340 -1.919 0.145; H -3.357 -1.608 -1.286; H -3.022 -0.308 -0.100"}}, {"species": "PdCl(tmeda)", "name": "chloro(tetramethylethylenediamine)palladium", "formula": "C6H16ClN2Pd", "spin": "doublet", "⟨S²⟩_in_ωB97M-V": 0.753, "starts_relaxed": {"by the learned potential": 40, "by DFT, until clearly higher": 1}, "in_PBE0-D3(BJ)": {"bonds_to_the_centre": [{"ligand": "Cl", "count": 1, "distances_Å": {"Pd–Cl": 2.294}, "bond_order": 0.53, "relaxed_force_constant_N_per_m": 157, "ligand's_intrinsic_charge_e": -0.65}, {"ligand": "tmeda", "count": 1, "binds": "by 2 of its 2 possible donor atoms", "distances_Å": {"Pd–N": [2.173, 2.256]}, "sum_of_those_bonds'_orders": 0.54, "ligand's_intrinsic_charge_e": 0.29}], "angles_degrees": {"Cl–Pd–N": [101, 177], "N–Pd–N": [82]}, "centre's_charge_e": {"intrinsic": 0.35, "Bader": 0.39}, "centre's_intrinsic_spin_population": 0.77, "dipole_moment_D": 9.39, "highest_filled_level_eV": -5.1, "orbital_gap_eV": 3.67, "zero_point_energy_kJ_per_mol": 596.9, "entropy_at_298_K_J_per_mol_K": 482, "strongest_harmonic_infrared_bands_[cm⁻¹,km/mol]": [[1495, 69], [2987, 221], [2993, 84], [3005, 146], [3116, 43]], "atoms_Å": "Pd 0.000 0.000 0.000; Cl -0.699 1.856 1.152; C 2.160 -2.017 -0.710; N 0.776 -1.720 -1.077; C 0.702 -1.488 -2.519; C -0.092 -2.836 -0.675; C -1.558 -2.453 -0.677; N -1.815 -1.322 0.209; C -3.021 -0.595 -0.167; C -1.892 -1.717 1.610; H 2.231 -2.158 0.367; H 2.521 -2.922 -1.219; H 2.795 -1.179 -0.992; H 1.344 -0.649 -2.779; H 1.029 -2.377 -3.077; H -0.314 -1.235 -2.812; H 0.209 -3.136 0.329; H 0.066 -3.702 -1.335; H -1.867 -2.167 -1.683; H -2.161 -3.328 -0.396; H -2.947 -0.276 -1.206; H -3.099 0.295 0.456; H -3.920 -1.217 -0.041; H -1.970 -0.819 2.221; H -2.763 -2.364 1.789; H -0.989 -2.247 1.907"}}, {"species": "Cl", "name": "chlorine atom", "formula": "Cl", "smiles": "[Cl]", "spin": "doublet", "⟨S²⟩_in_ωB97M-V": 0.752}], "run_times": ["search over shapes, conformers and spins, with the learned potential OrbMol-v2, 2 runs (26 to 27 atoms): 376 to 548 s each on 4 vCPUs (AMD EPYC).", "PBE0-D3(BJ) relaxations and vibrations, in the DFT code, 2 runs (26 to 27 atoms): 473 to 587 s each on 16 vCPUs (AMD EPYC).", "single points in four functionals, with PBE0's charges and bond orders, in the DFT code, 2 runs (26 to 27 atoms): 444 to 561 s each on 16 vCPUs (AMD EPYC).", "PBE0-D3(BJ) relaxations and vibrations, in the DFT code (1 atoms): 5 s on 4 vCPUs (Intel Xeon).", "single points in four functionals, with PBE0's charges and bond orders, in the DFT code (1 atoms): 7 s on 4 vCPUs (Intel Xeon).", "PBE0 single points without and with spin–orbit coupling, in the DFT code, 2 runs (26 to 27 atoms): 90 to 290 s each on 8 vCPUs (AMD EPYC).", "CCSD(T) in a triple-zeta basis, and MP2 in a quadruple-zeta one, in the DFT code, 2 runs (26 to 27 atoms): 61 to 156 s each on one H200.", "PBE0 single points without and with spin–orbit coupling, in the DFT code (2 atoms): 3 s on 4 vCPUs (AMD EPYC).", "CCSD(T) in a triple-zeta basis, and MP2 in a quadruple-zeta one, in the DFT code (1 atoms): 4 s on 4 vCPUs (AMD EPYC).", "PBE0-D3(BJ) single points of the two unrelaxed fragments, in the DFT code (26 atoms): 45 s on 8 vCPUs (AMD EPYC)."]}